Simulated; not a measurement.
{"molecule": "MoMe", "what": "The cross section and rate for the ionisation of methylmolybdenum by electrons, with its polarisability, in the gas", "formula": "CH3Mo", "ligands": {"Me": "methyl"}, "about": "Each species is calculated as one molecule in vacuum, in its lowest form found. Molecules are chosen to fill series, and some have never been made.", "series": ["The ions of MMe, in the gas", "The ions of MoX, in the gas", "The ions of MoOₙMe, in the gas", "The ions of Mo(NtBu)ₙMe, in the gas", "The ions of MoCpₙMe, in the gas", "The ions of MoMeₙ, in the gas", "The ions of MoMeFₙ, in the gas", "The ions of MoMeClₙ, in the gas", "The ions of MoMe(CO)ₙ, in the gas"], "method": {"structure": "The lowest form found of the neutral, a sextet, from starts that the learned potential OrbMol-v2 proposed. It was relaxed in ωB97X-D3(BJ), in PySCF.", "cross_section": "The binary-encounter-Bethe (BEB) model of Kim and Rudd (Phys. Rev. A 50, 3954), a formula with no fitted constant, on the binding and kinetic energies of Hartree–Fock orbitals from PySCF 2.15.1. Those are in def2-TZVP. The level with the largest share (98%) of the orbital that ωB97X-D3(BJ)'s ion lacks is moved to ωB97M-V's vertical ionisation energy, as is any that lies above that, and the others keep Hartree–Fock's energies, which are often too deep. The rates depend strongly on those levels, so they're rougher than the peak. It's the total over all the ions that a collision gives, but leaves out excitation followed by autoionisation. Orbitals of like energies are listed together. Atoms beyond Ne have that basis uncontracted, and SBKJC core potentials, after Huo and Kim (Chem. Phys. Lett. 319, 576). Ionisation from those cores is left out.", "on_G₀W₀'s_levels": "The same sum, on ωB97X-D3(BJ)'s orbitals in that basis, with their binding energies from PySCF's G₀W₀ (density-fitted, by analytic continuation), and with no level moved. Each estimates a band of the photoelectron spectrum, without spin–orbit coupling, though beyond about 20 eV a real band often breaks up into satellites. Levels that DFT puts deeper than 40 eV only keep DFT's energies, and are marked so. A level's make-up is Löwdin's, in the free atoms' orbitals. Each spin has levels of its own, which only roughly stand for the ion's multiplets.", "dipole_and_polarisability": "ωB97M-V without its VV10 term, in PySCF, with all electrons in x2c-TZVPPall and diffuse functions. The polarisability is the electronic part alone, from the dipole in small static fields."}, "checks_against_measurements": ["On 1 measured peak cross section of a transition metal's compound, BEB on Hartree–Fock's levels is off by 0.30 Å² (2.0%), but that is too few to judge. BEB on G₀W₀'s levels is off by 9.7%.", "The rates, and the cross sections away from the peak, aren't checked.", "On 23 measured first photoelectron bands of transition metals' compounds (mostly closed shells), G₀W₀ is off by a mean of 0.25 eV (2.6%) and at most 0.7 eV, which passes the limit of 5% that was set beforehand. Their deeper levels aren't checked.", "On 16 measured polarisabilities (of hydrides, halides, three metallocenes and OsO4), ωB97M-V is off by a mean of 0.31 Å³ (3.6%), which passes the limit of 6% that was set beforehand, as do its trends. It had no case like this one, so this counts as unchecked."], "vertical_ionisation_energy_eV": {"ωB97M-V": 7.18, "PBE0-D3(BJ)": 7.38, "r²SCAN-D4": 7.58, "B2GP-PLYP-D3(BJ)": 7.28, "CCSD(T)": 7.38}, "Hartree–Fock_orbitals_[binding_eV,kinetic_eV,electrons]": [[7.2, 17.0, 1, "moved to the ionisation energy"], [9.7, 51.3, 4], [10.1, 37.9, 1], [10.2, 32.5, 1], [14.1, 25.4, 4], [23.9, 33.1, 2], [44.4, 50.8, 3], [52.1, 49.1, 3], [76.6, 33.1, 1], [82.4, 32.2, 1], [303.9, 435.9, 2]], "BEB_cross_section_Å²": {"8 eV": 0.174, "10 eV": 0.646, "12 eV": 1.64, "15 eV": 3.08, "20 eV": 5.26, "30 eV": 7.72, "50 eV": 9.27, "70 eV": 9.41, "100 eV": 8.93, "200 eV": 6.91, "500 eV": 4.0, "1000 eV": 2.41}, "its_peak": {"eV": 64, "Å²": 9.44}, "BEB_rate_coefficient_for_Maxwellian_electrons_m³_per_s": {"kT = 2 eV": {"value": 8.8e-16, "with_the_methods'_highest_and_lowest_ionisation_energies": [7.4e-16, 8.8e-16]}, "kT = 3 eV": {"value": 4.7e-15, "with_the_methods'_highest_and_lowest_ionisation_energies": [4.3e-15, 4.7e-15]}, "kT = 5 eV": {"value": 2.2e-14, "with_the_methods'_highest_and_lowest_ionisation_energies": [2.1e-14, 2.2e-14]}, "kT = 10 eV": {"value": 8.6e-14, "with_the_methods'_highest_and_lowest_ionisation_energies": [8.3e-14, 8.6e-14]}}, "on_G₀W₀'s_levels": {"G₀W₀_levels_[binding_eV,kinetic_eV,electrons,make-up]": [[7.4, 20.4, 1, "65% Mo 5s, 26% Mo 4d"], [8.0, 50.9, 2, "93% Mo 4d"], [8.3, 50.5, 2, "99% Mo 4d"], [9.3, 33.2, 1, "70% C 2p"], [9.8, 37.3, 1, "55% C 2p, 36% Mo 4d"], [13.2, 25.7, 4, "56% C 2p, 37% H 1s"], [21.0, 34.0, 2, "52% C 2s, 42% H 1s"], [41.6, 50.5, 3, "99% Mo 4p", "DFT's"], [45.1, 49.7, 3, "99% Mo 4p", "DFT's"], [69.0, 33.2, 1, "99% Mo 4s", "DFT's"], [71.9, 32.9, 1, "99% Mo 4s", "DFT's"], [278.2, 435.5, 2, "99% C 1s", "DFT's"]], "BEB_cross_section_Å²": {"8 eV": 0.104, "10 eV": 1.13, "12 eV": 2.34, "15 eV": 4.11, "20 eV": 6.51, "30 eV": 9.22, "50 eV": 10.8, "70 eV": 10.9, "100 eV": 10.3, "200 eV": 7.89, "500 eV": 4.53, "1000 eV": 2.72}, "its_peak": {"eV": 61, "Å²": 11.0}, "BEB_rate_coefficient_for_Maxwellian_electrons_m³_per_s": {"kT = 2 eV": 1.2e-15, "kT = 3 eV": 6.4e-15, "kT = 5 eV": 2.8e-14, "kT = 10 eV": 1.1e-13}, "agreement": "Its first level, at 7.41 eV, is 3% above ωB97M-V's vertical ionisation energy without its spin–orbit shift. Its peak is 16% above that on Hartree–Fock's levels, and its rate at kT = 3 eV is 35% above theirs."}, "in_ωB97M-V": {"dipole_moment_D": 2.02, "mean_polarisability_Å³": 12.1}, "atoms_in_ωB97X-D3(BJ)_Å": "Mo 0.000 0.000 0.000; C 0.854 -0.557 1.867; H 0.947 -1.647 1.949; H 1.855 -0.124 1.988; H 0.234 -0.209 2.704", "run_times": ["ωB97X-D3(BJ) relaxations of a neutral species, with its vibrations, and its single points in four functionals and with spin–orbit coupling, and its ions at that structure, its Hartree–Fock orbitals and its dipole in small fields, in PySCF (5 atoms): 321 s on 4 vCPUs (AMD EPYC).", "ωB97X-D3(BJ) single points of a neutral and its cation, with the neutral's Hartree–Fock orbitals and G0W0 levels, in PySCF (5 atoms): 27 s on 4 vCPUs (Intel Xeon)."]}